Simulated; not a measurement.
{"formula": "BiMn2GaS6", "space_group": "P2_1/m", "property": "orbital make-up of the electronic states", "method": {"name": "r²SCAN, with Löwdin's projections of the states", "program": "our DFT code", "known_error": "In our tests on 61 crystals, our DFT code and VASP agreed within 0.05 eV on a centre and 1 point on a share nine times in ten, but another choice of orbitals often changes a share by 10 to 60% of itself, and typically moves a centre by 0.1 eV, or by 0.3 for an early metal's d and 0.7 for a metal's p."}, "notes": ["Our DFT code projects the states on free atoms' orbitals, made orthogonal by Löwdin's method, and our own script averages over energy, so counts and shares are approximate.", "A shell's centre is the mean energy of the middle 80% of its filled states, over all its element's atoms, and its marks are the means around their 10% and 90% points. Its count includes its share of the bonds, so a formally empty shell has one too.", "Energies are from the Fermi level, and states are counted down to −12 eV, or −17 for Bi 6s, Bi 6p, Ga 4s, Ga 4p and S 3p. A shell may have gaps between its marks, so its centre is a mean and needn't be a level. Weight in a distant band can pull a mark far out, and the centre too.", "Densities of states are of both spins, and are converged to about 5%, except beside narrow peaks and in dips. Those at the Fermi level are averaged over about 0.1 eV, so beside a steep edge they take in its tail.", "The rest of the states lies in shells that aren't named, such as most elements' outer s, or in no orbital, as between the atoms. Most metals' empty p shells aren't projected on, so their neighbours' counts and shares take in part of that weight.", "These states are calculated without spin–orbit coupling, which would split Bi 6p.", "The remaining notes are on the crystal's structure and ground state.", "Without a U, r²SCAN can turn an insulating sulfide or selenide with moments into a metal, as r²SCAN did GaV₄S₈ in our tests, though most such metals had no gap in HSE06 either.", "r²SCAN can give a metal moments that are too large, or that the real one lacks, and can choose the wrong order."], "structure": {"cell": {"a": 11.08, "b": 3.717, "c": 11.636, "beta": 115.9}, "sites": [["Bi", "2e", 0.0796, 0.25, 0.3716], ["Mn", "2e", 0.2455, 0.25, 0.77], ["Mn", "2e", 0.4605, 0.25, 0.3652], ["Ga", "2e", 0.6415, 0.25, 0.8948], ["S", "2e", 0.0393, 0.25, 0.8014], ["S", "2e", 0.2677, 0.25, 0.1585], ["S", "2e", 0.4395, 0.25, 0.7125], ["S", "2e", 0.6378, 0.25, 0.5664], ["S", "2e", 0.6451, 0.25, 0.0872], ["S", "2e", 0.8566, 0.25, 0.3963]], "relaxed_in": "r²SCAN", "starting_structure": "a calculated one from the Open Quantum Materials Database"}, "values": {"filled_shells": {"Bi 6s": {"electrons_per_atom": 1.9, "centre_eV": -10.81, "lower_mark_eV": -14.6, "upper_mark_eV": -4.6}, "Bi 6p": {"electrons_per_atom": 2.2, "centre_eV": null, "lower_mark_eV": null, "upper_mark_eV": -2.1}, "Mn 3d": {"electrons_per_atom": 5.2, "centre_eV": -3.61, "lower_mark_eV": -5.0, "upper_mark_eV": -1.7}, "Ga 4s": {"electrons_per_atom": 1.0, "centre_eV": -8.45, "lower_mark_eV": -14.4, "upper_mark_eV": -4.7}, "Ga 4p": {"electrons_per_atom": 1.7, "centre_eV": null, "lower_mark_eV": null, "upper_mark_eV": -2.6}, "S 3p": {"electrons_per_atom": 4.7, "centre_eV": -3.34, "lower_mark_eV": -5.7, "upper_mark_eV": -1.4}}, "states_at_the_fermi_level_per_eV_per_atom": 0.3, "mean_states_per_eV_per_atom_in_ranges_from_the_fermi_level": {"−1.5 to 0 eV": 0.25, "−0.3 to 0 eV": 0.24, "0 to 0.3 eV": 0.33, "0 to 1.5 eV": 0.24}, "shares_at_the_fermi_level_percent": {"S 3p": 62, "Mn 3d": 31, "Bi 6p": 2, "Ga 4p": 1, "Bi 6s": 1, "the rest": 3}, "states_at_the_fermi_level_per_eV_per_atom_of_its_element": {"Bi 6s": 0.017, "Bi 6p": 0.048, "Mn 3d": 0.47, "Ga 4s": 0.01, "Ga 4p": 0.027, "S 3p": 0.31}}, "ground_state": {"method": "r²SCAN", "program": "our DFT code", "energy_above_hull_meV_per_atom": 42, "magnetic_order": "antiferromagnetic"}, "notes_on_the_results": {"notes": ["Part of Bi 6p lies far down, among the s bands, which pull its lower mark down to −13.0 eV, and can pull its centre too, which comes out at −4.92 eV, so neither is given as a value.", "Part of Ga 4p lies far down, among the s bands, which pull its lower mark down to −13.7 eV, and can pull its centre too, which comes out at −7.39 eV, so neither is given as a value.", "Within 1.5 eV of the Fermi level the density of states, per eV and atom and averaged over about 0.1 eV, is highest (0.62) at the upper end of that range. Unaveraged, it is under 0.002, as in a gap or a very light band, from about +0.57 to +1.02 eV."]}, "run_times": {"this_property": ["Our DFT code, r²SCAN single point with density of states (40 atoms, 90 k-points, 432-point k-mesh for the density of states, spin-polarised): 10 min on 16 vCPUs (AMD EPYC)."]}}